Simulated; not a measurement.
{"formula": "Fr2NaAcI6", "space_group": "Fm-3m", "property": "spin–orbit splittings at the band edges", "method": {"name": "r²SCAN with spin–orbit coupling", "program": "dft", "known_error": "In our tests on 11 semiconductors with no atom heavier than tellurium, r²SCAN's split-off energies were typically 5% under the measured ones (in Carrier and Wei, arXiv:cond-mat/0403409), while its gaps are usually too narrow, and its spin splittings have had only one test against measurement (Sakano et al., arXiv:1205.3005)."}, "notes": ["The bands, and so the gap, were made self-consistent with spin–orbit coupling, with no atom moved.", "The crystal has an inversion, which with time reversal keeps every level twofold, so no band's spins are split.", "The ground state's gap with the coupling is from another run, whose band edges were sought in another way.", "The remaining notes are on the crystal's structure and ground state.", "Nearly all the compounds of Fr from which the hull is built are copies of like elements' compounds, so a missing competing phase is likelier than usual.", "The gap of a halide in r²SCAN+rVV10 is typically 25 to 35% too narrow, by our tests.", "With spin–orbit coupling a gap in r²SCAN+rVV10 is usually too narrow, so it needn't be nearer the real one than the gap without."], "structure": {"cell": {"a": 12.542}, "sites": [["Fr", "8c", 0.25, 0.25, 0.25], ["Na", "4a", 0, 0, 0], ["Ac", "4b", 0.5, 0.5, 0.5], ["I", "24e", 0.2442, 0, 0]], "relaxed_in": "r²SCAN+rVV10", "starting_structure": "a guess, made by putting other elements into another crystal's structure, with its cell estimated from like compounds, by learned potentials and a fit to DFT's volumes"}, "values": {"r²SCAN_gap_without_the_coupling_eV": 4.19, "r²SCAN_gap_with_the_coupling_eV": 3.94, "valence_top_at": "Γ", "conduction_bottom_at": "Γ", "valence_spin_splitting_meV": 0, "valence_spin_splitting_coefficient_α_eV_Å": 0, "conduction_spin_splitting_meV": 0, "conduction_spin_splitting_coefficient_α_eV_Å": 0}, "ground_state": {"method": "r²SCAN+rVV10", "program": "dft", "energy_above_hull_meV_per_atom": 48, "magnetic_order": "none"}, "notes_on_the_results": {"notes": ["Without the coupling, the valence edge at Γ is a threefold level. With it, the second pair of levels there lies under 1 meV lower than the first, and the third 128 meV lower. The closest fit to one threefold level has a split-off energy of 128 meV. That doesn't count as a value, since without the coupling another level lies only 269 meV beyond it, and may be among those pairs.", "Without the coupling, the conduction edge at Γ is a threefold level. With it, the second pair of levels there lies under 1 meV higher than the first, and the third 50 meV higher. The closest fit to one threefold level has a split-off energy of 50 meV, with the reverse of the coupling's sign in p orbitals. That doesn't count as a value, since without the coupling another level lies only 5.6 meV beyond it, and may be among those pairs."]}, "run_times": {"this_property": ["r²SCAN single point, 2 runs (10 atoms): 34 s (3×3×3 k-mesh) and 55 s (5×5×5 k-mesh) on 4 vCPUs (Intel Xeon).", "r²SCAN single point with band energies, 2 runs (10 atoms, 3×3×3 k-mesh): 31 s (bands at 2 k-points) and 77 s (bands at 22 k-points) on 4 vCPUs (Intel Xeon).", "r²SCAN+SOC single point with band energies (10 atoms, 3×3×3 k-mesh, with a search for the band edges over many further k-points): 5.2 min on 16 vCPUs (Intel Xeon).", "Together these used 97 vCPU-minutes."]}}